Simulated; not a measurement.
{"formula": "ZrAgAl", "space_group": "P-6m2", "property": "surface energy and work function", "of": {"face": "(0 0 0 1)", "termination": "half a plane of Zr, with AgAl at 1.59 Å beneath it as cut"}, "method": {"name": "r²SCAN on a slab", "program": "dft", "known_error": "In our r²SCAN tests, work functions were 0.2 eV too low on average and up to 0.7 (37 faces of 16 crystals), and five elements' mean surface energies within 21% of measurement; compounds' are untested."}, "notes": ["The surface stress is rough: in our test on one face of a metal, it went from 0.8 to 1.9 N/m with the mesh and the thickness.", "The cut leaves half of one plane on each side, and a face that ends in a whole plane can have very different values.", "The slab is bare and stoichiometric. A learned potential (PET-OMat) chose its cut and starting positions, from which r²SCAN relaxed it. A reconstruction may have been missed, and no other thickness was tried."], "caution": "The crystal's structure or ground state is in some doubt; see the notes after the results.", "values": {"surface_energy_J_per_m2": 1.69, "work_function_eV": 3.0, "tensile_surface_stress_averaged_over_directions_N_per_m": -0.3, "outer_atoms_move_out_from_slab_middle_A": {"Zr": -0.38}}, "structure": {"cell": {"a": 4.508, "c": 3.174}, "sites": [["Zr", "1a", 0, 0, 0], ["Ag", "1d", "1/3", "2/3", 0.5], ["Al", "1f", "2/3", "1/3", 0.5]], "relaxed_in": "r²SCAN", "starting_structure": "a calculated one from the Alexandria database", "slab": {"atoms": 30, "thickness_A": 15.9, "surface_cell": {"a": 4.51, "b": 7.81, "gamma": 90.0}}}, "ground_state": {"method": "r²SCAN", "program": "dft", "energy_above_hull_meV_per_atom": 47, "magnetic_order": "none"}, "notes_on_the_results": {"notes": ["The cut breaks 17.0 Zr–Ag (3.05 Å), 17.0 Zr–Al (3.05 Å), 5.7 Ag–Ag (3.17 Å), 5.7 Al–Al (3.17 Å) and 5.7 Zr–Zr (3.17 Å) bonds per nm², for the two new faces together.", "Another cut of this face gives 1.73 J/m², as the mean of its two sides.", "The remaining notes are on the crystal's structure and ground state.", "Another structure of this formula, one built by analogy with a form of ZrCuAl, in space group Imma, lies 16 meV per atom below the crystal."]}, "run_times": {"this_property": ["The learned potential PET-OMat, first guess at the structure, which DFT may not use (3 atoms): 7 s on 4 vCPUs (Intel Xeon).", "The learned potential PET-OMat, screening and relaxations of candidate slabs, 3 runs (at most 112 atoms): from 20 s (1 face) to 84 s (11 faces) on 16 vCPUs (AMD EPYC), summing to 2.1 min.", "r²SCAN relaxation in a fixed cell, 5 runs (cell with vacuum): from 17 s (15 atoms, 64 k-points, 4 steps) to 88 s (30 atoms, 40 k-points, 6 steps) on 16 vCPUs (Intel Xeon), summing to 3.9 min.", "r²SCAN single point, 6 runs: from 12 s (18 atoms, 144 k-points, cell with vacuum) to 72 s (24 atoms, 108 k-points, cell with vacuum) on 16 vCPUs, summing to 2.8 min.", "r²SCAN single point, 4 runs: from 14 s (3 atoms, 3,024 k-points) to 55 s (3 atoms, 3,888 k-points) on 4 vCPUs (Intel Xeon), summing to 2.8 min.", "Together these used 2.6 vCPU-hours.", "These runs were for 5 cuts of its faces together."]}}